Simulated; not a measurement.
{"formula": "Sr2Ir3Ge5", "space_group": "Ibam", "property": "electric field gradients and quadrupole couplings", "method": {"name": "r²SCAN", "program": "dft", "known_error": "These runs use's own PAW data, which differ from the ground state's."}, "notes": ["The gradients are for atoms at rest. Vzz is the tensor's principal value of largest size. A coupling is the size of eQVzz/h, for the isotope's tabulated quadrupole moment Q (Stone, IAEA, INDC(NDS)-0833, 2021). A site's number counts its element's sites in the structure's order.", "Spin–orbit coupling is left out, which can move the gradients at and beside Ir. In our tests it moved some heavy elements' by next to nothing, and Bi's in Bi₂Se₃ by over half."], "caution": "Some of these results are doubtful; see the notes after them.", "values": {"sites": {"Sr": {"Vzz_1e21_V_per_m2": 1.27, "asymmetry": 0.41, "isotope": "87Sr", "quadrupole_coupling_size_MHz": 9.35, "highest_NQR_line_MHz": 1.54}, "Ir1": {"Vzz_1e21_V_per_m2": -13.7, "asymmetry": 0.53, "Vzz_axis": "along a", "isotope": "191Ir", "quadrupole_coupling_size_MHz": 271, "highest_NQR_line_MHz": 142}, "Ir2": {"Vzz_1e21_V_per_m2": -9.53, "asymmetry": 0.8, "Vzz_axis": "at 53° to its shortest bond (to Ge)", "isotope": "191Ir", "quadrupole_coupling_size_MHz": 188, "highest_NQR_line_MHz": 104}, "Ge1": {"Vzz_1e21_V_per_m2": -8.34, "asymmetry": 0.81, "isotope": "73Ge", "quadrupole_coupling_size_MHz": 39.5, "highest_NQR_line_MHz": 6.22}, "Ge2": {"Vzz_1e21_V_per_m2": 7.61, "asymmetry": 0.71, "isotope": "73Ge", "quadrupole_coupling_size_MHz": 36.0, "highest_NQR_line_MHz": 5.76}, "Ge3": {"Vzz_1e21_V_per_m2": -11.0, "asymmetry": 0.15, "isotope": "73Ge", "quadrupole_coupling_size_MHz": 52.1, "highest_NQR_line_MHz": 8.67}}}, "structure": {"cell": {"a": 10.222, "b": 12.312, "c": 6.031}, "sites": [["Sr", "8j", 0.2315, 0.3663, 0], ["Ir", "4a", 0, 0, 0.25], ["Ir", "8j", 0.1053, 0.6398, 0], ["Ge", "4b", 0.5, 0, 0.25], ["Ge", "8g", 0, 0.2229, 0.25], ["Ge", "8j", 0.1604, 0.0992, 0]], "relaxed_in": "r²SCAN", "starting_structure": "a calculated one from the Alexandria database"}, "ground_state": {"method": "r²SCAN", "program": "dft", "energy_above_hull_meV_per_atom": 40, "magnetic_order": "none"}, "notes_on_the_results": {"notes": ["By Löwdin's projections in the DFT code, Ir1's d orbitals hold 8.05 electrons, and dxy + dx²−y² − (dxz + dyz)/2 − dz² is −0.11, with z along the axis of Vzz; Ir2's d orbitals hold 8.12 electrons, and dxy + dx²−y² − (dxz + dyz)/2 − dz² is +0.15, with z along the axis of Vzz. These counts move charge from anions to cations, so they compare only between sites with like neighbours, and to about 0.03 electron. A positive imbalance makes Vzz more positive, but uneven p orbitals, which aren't counted, often outweigh it.", "The gradient at Ir1 and Ir2 is less sure than the known error says.", "At Sr, Ge1, Ge2 and Ge3, a coarser mesh of k-points may change the gradient by up to a quarter, or by 0.04 × 10²¹ V/m² where it is small.", "Where the asymmetry is near 1, Vzz's sign and axis say little."]}, "run_times": {"this_property": ["r²SCAN single point with electric field gradients (20 atoms, 540 k-points): 2.3 min on 4 vCPUs (Intel Xeon).", "r²SCAN single point with electric field gradients on a coarser k-mesh as a check (20 atoms, 256 k-points): 66 s on 4 vCPUs (Intel Xeon).", "r²SCAN single point (20 atoms, 256 k-points): 41 s on 16 vCPUs (Intel Xeon).", "Together these used 25 vCPU-minutes."]}}